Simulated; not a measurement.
{"subject": "Diffusion of one Si adatom on Ir(110)", "series": ["Adatoms on Ir(110), in which the adatom changes", "Si adatoms on metals' fcc (110) faces, in which the substrate's metal changes"], "substrate": "The cell has Ir₈₄ and one adatom, in 10.83 × 11.49 Å at 90°, and is 23.6 Å high. It was cut from the fcc crystal (a = 3.830 Å in PBEsol), with close-packed rows along x, and its lowest 36 atoms are held. The clean slab was relaxed in each semilocal method, also from one random shake, which found nothing lower by over 0.02 eV. No other reconstruction was tried, whatever the real face does.", "method": {"PBEsol": "Plane-wave PAW in the DFT code, with a cutoff of 420 eV (the middle of a smooth one), 3 × 3 k-points centred on Γ, Gaussian smearing of 0.15 eV extrapolated to zero, and a dipole correction. Sites and saddles were run without spin, unless a test of each found a lower magnetic state. Each site and saddle is converged to 0.03 eV/Å on DFT's own forces, and each saddle's DFT curvature along its path is negative or nearly zero, unless a doubt says otherwise. Forces had an SCF tolerance of 1e-6 eV an atom, which is looser than the default. Each energy had the default, and the program's search for lower electronic states. In a magnetic slab that search keeps the order of the slab's moments.", "r²SCAN+rVV10": "Converged in the same way at its own lattice constant (+0.1%), with a cutoff of 570 eV. Its points began at PBEsol's, and it had no search of its own for other sites or paths.", "RPBE": "Converged in the same way at its own lattice constant (+1.5%), with a cutoff of 420 eV. PBEsol's points didn't give its barriers, so it had a search of its own, from those paths.", "search": "The learned potential PET-MAD-S v1.6.0 and then PET-OMAD-S v1.0.0, corrected to this case's 22 PBEsol points, proposed the structures. From 9 unlike places it found 2 sites and traced 2 paths between sites, and 2 exchanges with one surface atom, of which DFT followed the lowest if it came within about 0.6 eV of the hops. Every energy here is DFT's, but which sites a saddle joins, and the stability of each point in other directions, rest on that corrected potential.", "left_out": "The energies have no zero-point or thermal part, and no spin–orbit coupling. The cell is neutral, and the surface has no defects but those named."}, "known_errors": ["Against 87 measured barriers on flat faces, mostly of metals, r²SCAN+rVV10's median error is 26% (0.08 eV), more often too high than too low, which misses our mark of 20%. Between cases that share an adatom or a substrate and differ by over 0.1 eV, it has the right order in 169 of 186 pairs, with a mean error of 47% of the mean difference. The measurements have errors too, and those of different laboratories sometimes differ severalfold. On the 67 that all three have, the median errors are 25% in r²SCAN+rVV10, 26% in PBEsol and 19% in RPBE.", "Against 26 measured adsorption energies of metal atoms, nearly all on metals, r²SCAN+rVV10's median error is 26% (0.53 eV; always guessing the measured median gives 15%), and it binds too strongly in 21. That misses our mark of 10%.", "A harder search from other starts, begun on another potential, was made for 24 random cases of this sort. It changed none of 31 barriers by over 0.03 eV, and 2 more had a value in only one of the searches. Rearranged structures are only met by chance, and it met one over 0.1 eV below the usual search's lowest in 1 of those cases. In one its lowest site was 1.6 eV (20%) higher.", "In 15 random cases on flat metals, two more layers with a finer k-mesh and more vacuum changed barriers by a mean of 0.01 eV (2% of their mean size) and at most 0.03 eV, and adsorption energies by a mean of 0.04 eV (1% or less of their mean size) and at most 0.14 eV. In 1 case the larger cell gave no barrier. In one more the two cells' lowest sites were unlike structures, 2.8 eV apart.", "In 11 random cases on flat metals, a wider cell changed barriers by a mean of 0.01 eV (3% of their mean size) and at most 0.07 eV, and adsorption energies by a mean of 0.04 eV (1% of their mean size) and at most 0.11 eV. In one more the two cells' lowest sites were unlike structures, 1.1 eV apart."], "meanings": "An adsorption energy is from the clean slab and the free atom, and is negative where the atom binds. A barrier for hopping is the highest saddle on the lowest route that was found from the adatom's lowest site to a copy of it, less that site's energy. A structure counts as rearranged, and not as a site, if an atom of the slab has left its place, or if the adatom lies over 2 Å below where it would touch the slab from above (by covalent radii). In an exchange the adatom takes a surface atom's place, and that atom becomes the adatom. Its barrier also counts from the lowest site.", "doubts": ["Some of these results are doubtful; see the notes after them."], "energies_eV": {"barrier for hopping, in the easiest direction": {"PBEsol": 0.346, "r²SCAN+rVV10": 0.313, "RPBE": 0.285}, "barrier for hopping, in any other direction": {"PBEsol": 1.218, "r²SCAN+rVV10": 1.117, "RPBE": 0.979}, "barrier for exchange with a surface atom": {"PBEsol": 1.135, "r²SCAN+rVV10": 1.064, "RPBE": 0.922}, "adsorption energy": {"PBEsol": -7.151, "r²SCAN+rVV10": -6.963, "RPBE": -6.091}}, "agreement_between_methods": ["The barrier for hopping spans 0.061 eV among these 3 methods, or 19% of their mean size.", "The adsorption energy spans 1.060 eV among these 3 methods, or 16% of their mean size.", "Of the easiest hop and exchange, the easiest hop is lower in PBEsol, r²SCAN+rVV10 and RPBE.", "They agree on the sign of each energy that more than one of them gives."], "rates_per_second": {"about": "At 25, 100, 250 and 400 °C, for crossing one copy of that saddle from the site that its barrier counts from, by transition-state theory with no tunnelling or recrossing. Every method takes PBEsol's prefactors, which treat the adatom alone, on a held slab, as a quantum harmonic oscillator. The prefactors haven't been checked against measurements, and an error of 0.1 eV in a barrier changes a rate 49-fold at 25 °C and 5.6-fold at 400 °C.", "hopping, in the easiest direction": {"prefactor": "2.2e12, 2.3e12, 2.3e12, 2.4e12 (from vibrations of 3.8, 6.8 and 9.8 THz at the site, and 8.0 and 13.0 THz across the saddle)", "PBEsol": "3.2e6, 4.9e7, 1.1e9, 6.1e9", "r²SCAN+rVV10": "1.1e7, 1.4e8, 2.3e9, 1.1e10", "RPBE": "3.4e7, 3.2e8, 4.2e9, 1.7e10", "fastest_over_slowest": "11, 6.7, 3.9, 2.9"}, "hopping, in any other direction": {"prefactor": "2.5e12, 2.5e12, 2.6e12, 2.6e12 (from vibrations of 3.8, 6.8 and 9.8 THz at the site, and 8.3 and 11.6 THz across the saddle)", "PBEsol": "6.4e-9, 9.0e-5, 4.7e0, 2.0e3", "r²SCAN+rVV10": "3.3e-7, 2.1e-3, 4.5e1, 1.1e4", "RPBE": "7.0e-5, 1.5e-1, 9.5e2, 1.2e5", "fastest_over_slowest": "1.1e4, 1.7e3, 2.0e2, 62"}, "exchange with a surface atom": {"prefactor": "2.2e12, 2.3e12, 2.3e12, 2.4e12 (assumed to be that for hopping in the easiest direction, so these rates may be tenfold off or more)", "PBEsol": "1.5e-7, 1.1e-3, 2.7e1, 7.5e3", "r²SCAN+rVV10": "2.3e-6, 9.7e-3, 1.3e2, 2.6e4", "RPBE": "5.8e-4, 8.1e-1, 3.1e3, 3.0e5", "fastest_over_slowest": "4.0e3, 7.5e2, 1.1e2, 39"}}, "routes_in_PBEsol": {"barrier for hopping, in the easiest direction": "The route runs along the close-packed rows. On the corrected potential the route has 1 move, of 2.7 Å, and advances by (-2.7, 0.0) Å.", "barrier for hopping, in any other direction": "The route runs across the close-packed rows. On the corrected potential the route has 1 move, of 3.8 Å, and advances by (0.0, -3.8) Å.", "barrier for exchange with a surface atom": "On the corrected potential the Ir atom that is pushed out ends 4.1 Å from where the adatom was, across the close-packed rows."}, "sites_and_saddles_in_PBEsol": {"lowest site": {"place": "a hollow of the trough", "nearest_neighbours_A": "1 Ir at 2.38, 2 Ir at 2.54, 2 Ir at 2.55", "height_over_the_clean_slab's_outermost_atom_A": 1.09, "most_displaced_atom_of_the_slab": "Ir, by 0.12 Å", "adatom's_Bader_charge_e": 0.71, "adatom's_Hirshfeld_moment_muB": 0.0, "change_in_the_work_function_eV": 0.04, "atoms_around_the_adatom_A": "Si 0.00 0.00 0.00; Ir 0.00 0.00 -2.38; Ir 1.35 -1.89 -1.05; Ir 1.35 1.89 -1.05; Ir -1.35 -1.89 -1.05; Ir -1.35 1.89 -1.05; Ir 2.74 0.00 -2.28; Ir -2.74 0.00 -2.28"}, "saddle of the hop in the easiest direction": {"energy_over_the_lowest_site_eV": 0.346, "place": "a long bridge, in the trough", "nearest_neighbours_A": "2 Ir at 2.27, 2 Ir at 2.62", "height_over_the_clean_slab's_outermost_atom_A": 1.07, "most_displaced_atom_of_the_slab": "Ir, by 0.13 Å", "adatom's_Bader_charge_e": 1.1, "adatom's_Hirshfeld_moment_muB": 0.0, "change_in_the_work_function_eV": -0.02, "adatom's_rough_share_of_the_motion_along_the_path": 0.98, "atoms_around_the_adatom_A": "Si 0.00 0.00 0.00; Ir 0.00 -2.03 -1.01; Ir 0.00 2.03 -1.01; Ir 1.37 0.00 -2.23; Ir -1.37 0.00 -2.23; Ir 2.74 -1.95 -1.05; Ir 2.74 1.95 -1.05; Ir -2.74 -1.95 -1.05; Ir -2.74 1.95 -1.05; Ir 0.00 -1.92 -3.67; Ir 0.00 1.92 -3.67"}, "saddle of the hop in another direction": {"energy_over_the_lowest_site_eV": 1.218, "place": "a short bridge, on a row", "nearest_neighbours_A": "2 Ir at 2.26", "height_over_the_clean_slab's_outermost_atom_A": 1.8, "most_displaced_atom_of_the_slab": "Ir, by 0.12 Å", "adatom's_Bader_charge_e": 1.0, "adatom's_Hirshfeld_moment_muB": 0.0, "change_in_the_work_function_eV": -0.06, "adatom's_rough_share_of_the_motion_along_the_path": 1.0, "atoms_around_the_adatom_A": "Si 0.00 0.00 0.00; Ir 1.45 0.00 -1.74; Ir -1.45 0.00 -1.74; Ir 0.00 1.92 -2.99; Ir 0.00 -1.93 -2.99; Ir -1.35 3.83 -1.80; Ir 1.35 3.83 -1.80; Ir -1.35 -3.84 -1.80; Ir 1.35 -3.84 -1.80; Ir 4.07 0.00 -1.81; Ir -4.07 0.00 -1.81; Ir -2.72 1.93 -2.98; Ir 2.72 1.93 -2.98; Ir 2.72 -1.94 -2.98; Ir -2.72 -1.94 -2.98"}, "saddle of the exchange": {"energy_over_the_lowest_site_eV": 1.135, "nearest_neighbours_A": "1 Ir at 2.27, 1 Ir at 2.34, 1 Ir at 2.43", "height_over_the_clean_slab's_outermost_atom_A": 0.46, "most_displaced_atom_of_the_slab": "Ir, by 1.58 Å, with its neighbours 1 Si at 2.27, 1 Ir at 2.48, 1 Ir at 2.63, 1 Ir at 2.74, 1 Ir at 2.79 Å", "adatom's_Bader_charge_e": 1.22, "adatom's_Hirshfeld_moment_muB": 0.0, "change_in_the_work_function_eV": -0.02, "adatom's_rough_share_of_the_motion_along_the_path": 0.59, "atoms_around_the_adatom_A": "Si 0.00 0.00 0.00; Ir -0.63 -2.14 0.42; Ir 1.26 0.99 -1.70; Ir -1.52 0.96 -1.64; Ir 2.59 -0.90 -0.43; Ir -0.14 2.85 -0.43; Ir -2.84 -1.00 -0.41; Ir -0.15 -0.92 -3.06; Ir 1.17 -2.79 -1.62; Ir -1.54 -2.86 -1.77; Ir 2.58 2.92 -0.45; Ir 2.55 -0.92 -3.05; Ir -2.86 2.91 -0.45"}, "end of the exchange": {"nearest_neighbours_A": "1 Ir at 2.30, 1 Ir at 2.45, 1 Ir at 2.50, 1 Ir at 2.56, 1 Ir at 2.61, 1 Ir at 2.63", "height_over_the_clean_slab's_outermost_atom_A": 0.01, "most_displaced_atom_of_the_slab": "Ir, by 2.11 Å, with its neighbours 1 Si at 2.30, 2 Ir at 2.49, 1 Ir at 2.71 Å", "place": "in the place of the atom that it pushed out", "adatom's_Bader_charge_e": 1.2, "adatom's_Hirshfeld_moment_muB": 0.0, "change_in_the_work_function_eV": -0.06, "atoms_around_the_adatom_A": "Si 0.00 0.00 0.00; Ir -1.29 -1.56 1.09; Ir 1.10 1.84 -1.19; Ir 2.50 -0.07 0.00; Ir 1.09 -1.97 -1.21; Ir -0.28 -0.09 -2.59; Ir -1.60 1.76 -1.11; Ir -1.66 -2.04 -1.33; Ir -3.06 -0.17 0.05; Ir 2.44 -0.08 -2.62; Ir -0.27 3.76 -0.01; Ir -0.30 -3.85 0.03; Ir -2.98 -0.07 -2.62"}}, "in_the_other_searches": {"RPBE": {"lowest site": {"place": "a hollow of the trough", "nearest_neighbours_A": "1 Ir at 2.41, 2 Ir at 2.57, 2 Ir at 2.58", "size_of_the_adatom's_moment_muB": 0.0}, "saddle of the easiest hop": {"place": "a long bridge, in the trough", "nearest_neighbours_A": "2 Ir at 2.29, 2 Ir at 2.65", "size_of_the_adatom's_moment_muB": 0.0}}}, "clean_surface": {"work_function_eV": {"PBEsol": 5.07, "r²SCAN+rVV10": 5.05, "RPBE": 4.83}, "top_layer's_d_band_centre_from_the_Fermi_level_eV": {"PBEsol": {"Ir": -2.09}}, "largest_Hirshfeld_moment_of_an_atom_muB": {"PBEsol": 0.0, "r²SCAN+rVV10": 0.41, "RPBE": 0.0}}, "free_atom": {"moment_muB": {"PBEsol": 2.0, "r²SCAN+rVV10": 2.0, "RPBE": 2.0}}, "notes_on_the_results": {"doubts": ["The separate search in RPBE gave a lower barrier for hopping in any other direction. Its saddle isn't quite PBEsol's, so the difference may be a missed path's, and not the functional's.", "For the lowest site, saddle of the hop in the easiest direction, saddle of the hop in another direction, saddle of the exchange and clean slab, the program warned in r²SCAN+rVV10 that it couldn't confirm the electronic state as the lowest.", "The clean slab is magnetic in r²SCAN+rVV10 (up to 0.41 μB on an atom), but not in PBEsol and RPBE. That magnetism may be an error of the functional, which its values then carry."]}, "run_times": ["r²SCAN+rVV10 relaxation of a bulk metal in the DFT code (1 atoms): 12 s on 8 vCPUs (AMD EPYC).", "r²SCAN+rVV10 relaxation of a clean slab (84 atoms): 2,723 s on 16 vCPUs (AMD EPYC).", "PBEsol relaxation of a bulk metal in the DFT code (1 atoms): 8 s on 8 vCPUs (AMD EPYC).", "PBEsol relaxation of a clean slab, 2 runs (84 atoms): 101 to 340 s each on 16 vCPUs (AMD EPYC).", "search for sites and paths on the learned potential PET-MAD-S v1.6.0 (85 atoms): 201 s on 8 vCPUs (AMD EPYC).", "PBEsol single points that steer the search in the DFT code, 2 runs (85 atoms): 18 to 24 s each on one H100.", "search for sites and paths on the learned potential PET-OMAD-S v1.0.0, corrected to the DFT points so far, 5 runs (85 atoms): 187 to 220 s each on 8 vCPUs (AMD EPYC, Intel Xeon).", "PBEsol points that settle a minimum, and its search for lower states, in the DFT code, 2 runs (85 atoms): 33 s each on one H100.", "PBEsol points that settle a saddle, and its search for lower states, in the DFT code, 3 runs (85 atoms): 36 to 48 s each on one H100.", "PBEsol single point of a clean slab, with the search for lower states, in the DFT code (84 atoms): 331 s on 16 vCPUs (AMD EPYC).", "PBEsol states of a free atom in the DFT code (1 atoms): 39 s on 8 vCPUs (AMD EPYC).", "PBEsol single points for the adatom's vibrations in the DFT code, 3 runs (85 atoms): 21 to 27 s each on one H100.", "r²SCAN+rVV10 single point of a clean slab, with the search for lower states, in the DFT code (84 atoms): 2,561 s on 16 vCPUs (AMD EPYC).", "r²SCAN+rVV10 states of a free atom in the DFT code (1 atoms): 167 s on 8 vCPUs (AMD EPYC).", "r²SCAN+rVV10 points that settle a minimum, and its search for lower states, in the DFT code (85 atoms): 88 s on one H100.", "r²SCAN+rVV10 points that settle a saddle, and its search for lower states, in the DFT code, 3 runs (85 atoms): 110 to 176 s each on one H100.", "RPBE relaxation of a bulk metal in the DFT code (1 atoms): 9 s on 8 vCPUs (AMD EPYC).", "RPBE relaxation of a clean slab, 2 runs (84 atoms): 121 to 388 s each on 16 vCPUs (AMD EPYC).", "RPBE single point of a clean slab, with the search for lower states, in the DFT code (84 atoms): 353 s on 16 vCPUs (AMD EPYC).", "RPBE states of a free atom in the DFT code (1 atoms): 31 s on 8 vCPUs (AMD EPYC).", "RPBE points that settle a minimum, and its search for lower states, in the DFT code, 2 runs (85 atoms): 31 to 36 s each on one H100.", "RPBE points that settle a saddle, and its search for lower states, in the DFT code, 3 runs (85 atoms): 39 to 59 s each on one H100.", "RPBE single points that steer the search in the DFT code (85 atoms): 14 s on one H100."]}